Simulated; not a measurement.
{"formula": "LiRuCl6", "space_group": "C2/m", "property": "effective masses", "method": {"name": "r²SCAN+rVV10 without spin–orbit coupling or phonons, as the bare bands' conductivity masses, averaged over each edge's carriers at 300 K", "program": "The DFT code and BoltzTraP2 26.3.1"}, "notes": ["A carrier's mass is the harmonic mean over directions.", "The distance to the next band is the least at one k-point, among the states within 0.1 eV of the edge.", "The masses are averaged over magnetic domains.", "The moments are held in their order, which a real crystal may have lost at 300 K. Another order, even of nearly the same energy, can halve or double a heavy mass.", "Values are capped at 50 mₑ. A heavier mass is only rough, and the interpolation's noise can make it far too light.", "The remaining notes are on the crystal's structure and ground state.", "Without a U, the gap in r²SCAN+rVV10 of a compound with moments on an open d shell can be several times too narrow.", "r²SCAN+rVV10 can choose the wrong magnetic order, or give one to a crystal that really has none."], "caution": "Some of these results are doubtful; see the notes after them.", "structure": {"cell": {"a": 6.11, "b": 10.431, "c": 6.034, "beta": 110.7}, "sites": [["Li", "2a", 0, 0, 0], ["Ru", "2d", 0, 0.5, 0.5], ["Cl", "4i", 0.2683, 0, 0.7252], ["Cl", "8j", 0.2333, 0.3432, 0.7415]], "relaxed_in": "r²SCAN+rVV10", "starting_structure": "a calculated one from the Alexandria database"}, "values": {"electron_mass_mₑ": 3.7, "electron_masses_by_direction_mₑ": {"at 2° from [101]": 1.7, "along b": 8.3, "at 3° from [10−1]": 8.7}, "electron_mass_within_layers_mₑ": 2.9, "electron_density_of_states_mass_mₑ": 5.6, "effective_density_of_conduction_states_at_300_K_per_cm3": 3.4e+20, "distance_to_the_next_conduction_band_of_its_spin_eV": 0.14, "hole_mass_mₑ": 1.5, "hole_masses_by_direction_mₑ": {"at 5° from [101]": 0.95, "at 4° from [10−1]": 1.1, "along b": "over 50"}, "hole_mass_within_layers_mₑ": 1.0, "hole_density_of_states_mass_mₑ": 3.1, "effective_density_of_valence_states_at_300_K_per_cm3": 1.3e+20, "distance_to_the_next_valence_band_of_its_spin_eV": 0.05}, "ground_state": {"method": "r²SCAN+rVV10", "program": "dft", "energy_above_hull_meV_per_atom": 25, "magnetic_order": "antiferromagnetic"}, "notes_on_the_results": {"notes": ["Holes: 0.95 mₑ at 5° from [101], 1.13 at 4° from [10−1] and 80 along b, with a harmonic mean of 1.54. Within the layers the mass runs from 0.95 mₑ at 5° from [101] to 1.13 at 4° from [10−1], with a harmonic mean of 1.03. Their density-of-states mass, with all bands and valleys, is 3.06 mₑ. At the edge's own wavevector, the next band of its spin lies 0.20 eV lower. Among the states within 0.1 eV of the edge, that vertical distance falls to about 0.05 eV.", "The gap of these bands, 0.69 eV, is well under HSE06's, 1.55, so their edges may be other states than the real ones, or have other shapes.", "The magnetic cell is twice as large as the crystal's primitive cell. That folds the bands, so the next band can be the same one, brought from another wavevector.", "The remaining notes are on the crystal's structure and ground state.", "In its magnetic order, a distortion strains the crystal by up to 0.2% and shifts atoms by up to 0.01 Å, which is averaged out in the structure that is given.", "The ground state leaves out spin–orbit coupling, which is strong on Ru, and can change or remove the moments, and with them the order and any gap."], "on_the_method": {"known_error": "We have no test on magnets or on bands as narrow as its electrons', whose masses depend strongly on the functional, and whose real carriers often hop as small polarons."}}, "run_times": {"this_property": ["r²SCAN+rVV10 single point with band energies, 5 runs (16 atoms, 108 k-points, spin-polarised): from 22 s (bands at 76 k-points) to 72 s (bands at 320 k-points) on 16 vCPUs (Intel Xeon), summing to 3.6 min.", "BoltzTraP2, band interpolation and Boltzmann transport (16 atoms, 18 bands, 606 irreducible k-points): 10 s on 4 vCPUs (AMD EPYC).", "Together these used 59 vCPU-minutes."]}}